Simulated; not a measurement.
{"material": "A free film of monoclinic (P2₁/c) Hf0.5Zr0.5O2 with (111) faces, 5 layers of cations thick, at its crystal's own lattice, with 4 × (O replaced by NH) on each face of the cell", "series": ["A free film of monoclinic (P2₁/c) Hf0.5Zr0.5O2 with (111) faces, 5 layers of cations thick, at its crystal's own lattice, with both faces ended alike. What changes is the ending.", "A free film of a compound in the phase monoclinic (P2₁/c) with (111) faces, 5 layers of cations thick, at its crystal's own lattice, with 4 × (O replaced by NH) on each face of the cell. What changes is the compound.", "A free film of Hf0.5Zr0.5O2 with faces that come from the fluorite cube's {111}, 5 layers of cations thick, at its crystal's own lattice, with 4 × (O replaced by NH) on each face of the cell. What changes is the phase and its face.", "A free film of monoclinic (P2₁/c) Hf0.5Zr0.5O2 with (111) faces, 5 layers of cations thick, at its crystal's own lattice, with n × (O replaced by NH) on each face of the cell. What changes is the number n."], "method": "Plane-wave PAW DFT in VASP 6.6.1, with static nuclei and a 600 eV cutoff, on a neutral periodic film of Zr10Hf10O32N8H8 with 14 Å of vacuum and a dipole correction. It was cut from the crystal's r²SCAN+rVV10 structure (indexed on a cell of 5.107, 5.209 and 5.268 Å at 90.0°, 99.2° and 90.0°), with a face of 7.295 × 7.409 Å at 115.0°. Hf and Zr fill alternate planes, which cross the film. Energies are on a 1×2 k-mesh that is shifted off Γ. Levels are on a 2×2 one with Γ, which can miss a band's edge, and so are HSE06's energies, as differences from r²SCAN+rVV10's. One-shot HSE06 is HSE06's energy and levels on r²SCAN+rVV10's orbitals, without self-consistency. There is no vibrational energy, substrate or electrode. The learned potential PET-MAD, with an electrostatic term of ours, relaxed 1408 arrangements of a face on 1 cut of the crystal, with the inside held, and then 48 whole films. It also relaxed 3 starts made from the forms that like films take at another thickness or strain, in a smaller cell or in a like compound, or from its own with Hf and Zr exchanged. With steps from PET-MAD, r²SCAN+rVV10 relaxed 5 structures, and this is the lowest that keeps the phase. The others ended +0.12, +0.17, +0.20 and +0.24 eV from it. No larger cell was searched, and no other phase unless this film or a like one fell into it. Every atom was free, with no symmetry. The other functionals' values are single points on that structure and on its crystal's. By our own marks, a film keeps its phase if at most a twentieth of its middle layers' bonds break, as few are new, and as vectors they lie within 0.42 Å of the crystal's on average. A bond that moves by over 1.2 Å counts as broken.", "known_errors": ["We have no measured energy for this sort of ending.", "The crystals' ionisation energies in HSE06, one-shot or self-consistent, against 9 from photoemission on oxides and GaN: 7% off on average (our mark is 10%), and 3 are too large in size; the changes between them are 71% off (mark 50%), and 24 of 27 go the right way. This missed our marks.", "A search with twice the effort, from another seed, found a lower form, by over 0.02 J/m², in 3 of 34 films with an ending or moved ions that keep their phase. The largest gain was 0.09 J/m², or 8% of their mean surface energy.", "The records give the forms so found, but a film with no such start may have missed as much.", "With hydrogen on the faces, the levels depend on which of several nearly tied arrangements is lowest. In 33 of our first 94 watered films with several forms, those within 0.1 eV of each other differed by over 0.5 eV in the vacuum's step, and by up to 1.9 eV, or 30% of an ionisation energy.", "In PBEsol, Quantum ESPRESSO's energies for each area differ from VASP's by 1.1% on average, in 82 of our bare films.", "On average over the 306 of our bare Hf0.5Zr0.5O2 films that had both, one-shot HSE06 differs from self-consistent HSE06 by 0.2% in the energy for each area, +0.05 eV (+0.6%) in the ionisation energy and +0.13 eV (+2.4%) in the gap."], "thickness_at_the_crystal's_density_nm": 1.41, "r²SCAN+rVV10_phase": "Of the 56 bonds that its middle has as cut, it has broken 0, and it has made 0 new. As vectors they lie 0.03 Å from the crystal's. The coordination there is 6.7. So it keeps its phase.", "energies": {"about": "The film's energy over that of its crystal and the gases, for the area of its two faces, so it's their mean. The cell takes up 8 NH3 and gives off 8 H2O, as free molecules at 0 K.", "surface_energy_J_per_m2": {"r²SCAN+rVV10": 3.069, "r²SCAN": 2.879, "PBEsol": 2.652, "LDA": 2.894, "one-shot HSE06": 2.649, "spread_as_percent_of_the_main_value": 14}, "the_compound's_usual_phase": "monoclinic (P2₁/c)", "the_film's_energy_over_that_phase's_crystal_and_the_gases_meV_per_cation": {"r²SCAN+rVV10": 938.3, "r²SCAN": 880.4, "PBEsol": 811.0, "LDA": 884.8, "one-shot HSE06": 809.9}, "coverage": "8.17 × (O replaced by NH) per nm²", "energy_of_the_change_from_the_bare_film_eV": {"for": "each (O replaced by NH)", "r²SCAN+rVV10": 1.09, "r²SCAN": 1.123, "PBEsol": 1.004, "LDA": 1.005, "one-shot HSE06": 1.036, "methods_agree_on_the_sign": "yes"}}, "r²SCAN+rVV10_stress": {"about": "The film's stress beyond its crystal's, as the mean of its two faces. It's positive where a face would shrink, and x is along the cell's first axis.", "surface_stress_N_per_m": {"xx": 3.06, "yy": 1.02, "xy": -1.19}}, "levels_eV": {"the_top's_vacuum_over_the_bottom's": {"r²SCAN+rVV10": -0.03, "r²SCAN": -0.03, "PBEsol": -0.02, "LDA": -0.03}, "about_the_edges": "Against the vacuum beside each face. The film's own edges are its last filled and first empty levels, wherever in the film they lie. The crystal's edges are those of the bulk, placed by the mean potential at the middle layers' cations, so they leave out surface states and confinement.", "the_film's_own_edges": {"r²SCAN+rVV10": {"top": {"ionisation_energy": 5.08, "electron_affinity": 1.31}, "bottom": {"ionisation_energy": 5.11, "electron_affinity": 1.34}, "gap": 3.77}, "one-shot HSE06": {"top": {"ionisation_energy": 5.66, "electron_affinity": 0.89}, "bottom": {"ionisation_energy": 5.69, "electron_affinity": 0.92}, "gap": 4.77}}, "the_crystal's_edges": {"r²SCAN+rVV10": {"top": {"ionisation_energy": 5.63, "electron_affinity": 1.36}, "bottom": {"ionisation_energy": 5.66, "electron_affinity": 1.39}, "gap": 4.27}, "one-shot HSE06": {"top": {"ionisation_energy": 6.36, "electron_affinity": 0.92}, "bottom": {"ionisation_energy": 6.39, "electron_affinity": 0.95}, "gap": 5.45}}, "change_in_the_crystal's_ionisation_energy_from_the_bare_film_as_the_faces'_mean": {"r²SCAN+rVV10": -1.63, "one-shot HSE06": -1.63, "methods_agree_on_the_sign": "yes"}}, "r²SCAN+rVV10_structure": {"about": "Coordinations are Hoppe's effective ones, with their weighted bond lengths. An anion's charge is Bader's, with its hydrogens'. A face's anions are those down to 1.2 Å under its outer layer of cations.", "space_group_within_0.05_A": "P1", "its_cut_leaves_two_like_faces": true, "the_crystal": {"coordination": 6.7, "bond_A": 2.134, "bader_charge_e": 2.66, "anions": ["4 O on 3 cations at 2.09 Å, -1.31 e", "4 O on 4 cations at 2.20 Å, -1.36 e"]}, "layers_of_cations_from_the_top": {"coordination": [5.6, 6.8, 6.7, 6.8, 5.5], "bond_A": [2.144, 2.135, 2.133, 2.136, 2.142], "bader_charge_e": [2.54, 2.66, 2.66, 2.65, 2.54]}, "spacings_between_them_A": [2.787, 2.825, 2.825, 2.787], "their_changes_from_the_crystal's_percent": [-1.3, 0.0, 0.0, -1.3], "each_face's_anions_and_any_foreign_ones_inside": {"top": ["1 N on 4 cations at 2.14 Å, -1.70 e", "2 NH on 3 cations at 2.27 Å, -1.27 e", "1 NH2 on 2 cations at 2.32 Å, -0.66 e", "1 O on 2 cations at 2.00 Å, -1.29 e", "2 O on 3 cations at 2.12 Å, -1.33 e", "1 O on 4 cations at 2.22 Å, -1.34 e"], "bottom": ["1 N on 4 cations at 2.14 Å, -1.70 e", "2 NH on 3 cations at 2.27 Å, -1.26 e", "1 NH2 on 2 cations at 2.33 Å, -0.66 e", "1 O on 2 cations at 2.00 Å, -1.29 e", "2 O on 3 cations at 2.13 Å, -1.32 e", "1 O on 4 cations at 2.22 Å, -1.34 e"]}, "cell_A": [[7.295, 0.0, 0.0], [-3.13, 6.715, 0.0], [0.0, 0.0, 29.8]], "fractional_positions": {"H": "0.2310 0.2201 0.7644; 0.9838 0.3614 0.7588; 0.4693 0.2978 0.7523; 0.9249 0.8333 0.7517; 0.6354 0.3201 0.2493; 0.0914 0.8388 0.2493; 0.5731 0.7836 0.2430; 0.3283 0.9186 0.2356", "N": "0.3302 0.2568 0.7384; 0.9667 0.3482 0.7248; 0.9444 0.8557 0.7177; 0.1814 0.6821 0.6725; 0.3749 0.4665 0.3287; 0.6169 0.3000 0.2834; 0.5910 0.7951 0.2770; 0.2326 0.8817 0.2623", "O": "0.5276 0.9916 0.7175; 0.5688 0.5260 0.6712; 0.1219 0.1628 0.6587; 0.7842 0.2760 0.6494; 0.6952 0.9059 0.6349; 0.3523 0.0162 0.6260; 0.8933 0.6591 0.6187; 0.2953 0.4949 0.6114; 0.5375 0.3370 0.5776; 0.9353 0.1673 0.5700; 0.4814 0.8217 0.5649; 0.1443 0.9269 0.5550; 0.0489 0.5552 0.5416; 0.7097 0.6675 0.5328; 0.2612 0.3197 0.5230; 0.6589 0.1598 0.5179; 0.8989 0.9913 0.4828; 0.2963 0.8263 0.4768; 0.8467 0.4782 0.4689; 0.5143 0.5913 0.4595; 0.4176 0.2189 0.4462; 0.0745 0.3240 0.4368; 0.6222 0.9785 0.4296; 0.0199 0.8134 0.4233; 0.2622 0.6564 0.3893; 0.6648 0.4844 0.3813; 0.2044 0.1292 0.3756; 0.8699 0.2405 0.3658; 0.7781 0.8698 0.3518; 0.4362 0.9848 0.3429; 0.9904 0.6233 0.3283; 0.0310 0.1536 0.2815", "Hf": "0.8011 0.0570 0.6933; 0.2665 0.9808 0.6927; 0.6158 0.6437 0.6014; 0.1850 0.7167 0.5986; 0.9817 0.3020 0.5053; 0.5476 0.3769 0.5029; 0.3444 0.9609 0.4120; 0.9042 0.0273 0.4087; 0.6928 0.6009 0.3170; 0.2932 0.7036 0.3168", "Zr": "0.8663 0.5480 0.6847; 0.2668 0.4476 0.6845; 0.6540 0.1208 0.5923; 0.2128 0.1867 0.5889; 0.0102 0.7713 0.4982; 0.5750 0.8452 0.4956; 0.3720 0.4301 0.4025; 0.9415 0.5031 0.3997; 0.2917 0.1689 0.3081; 0.7597 0.0922 0.3068"}}, "run_times": ["a crystal's r²SCAN+rVV10 relaxation in VASP, with steps from PET-MAD (12 atoms): 255 s on 16 vCPUs (AMD EPYC).", "a search of the faces with the learned potential PET-MAD, 5 runs (60 to 68 atoms): 207 to 853 s each on 16 vCPUs (AMD EPYC, Intel Xeon).", "a film's r²SCAN+rVV10 relaxation in VASP, with steps from PET-MAD, 6 runs (60 to 68 atoms): 554 to 1,599 s each on 16 vCPUs (AMD EPYC, Intel Xeon).", "relaxations with the learned potential PET-MAD, 4 runs (60 to 68 atoms): 35 to 81 s each on 8 vCPUs (AMD EPYC).", "a film's single points in VASP, in r²SCAN+rVV10, r²SCAN, PBEsol and the LDA, with Bader's charges by critic2, 2 runs (60 to 68 atoms): 1,154 to 1,614 s each on 16 vCPUs (AMD EPYC, Intel Xeon).", "a film's one-shot HSE06 single point in VASP, after one in r²SCAN+rVV10 (68 atoms): 933 s on 32 vCPUs (AMD EPYC).", "a crystal's single points in VASP, in r²SCAN+rVV10, r²SCAN, PBEsol and the LDA, with Bader's charges by critic2 (12 atoms): 268 s on 8 vCPUs (AMD EPYC).", "a crystal's one-shot HSE06 single point in VASP, after one in r²SCAN+rVV10, 2 runs (12 atoms): 210 to 264 s each on 8 vCPUs (AMD EPYC).", "a crystal's single points in VASP, in r²SCAN+rVV10, r²SCAN, PBEsol and the LDA, with Bader's charges by critic2 (12 atoms): 322 s on 16 vCPUs (AMD EPYC).", "a film's one-shot HSE06 single point in VASP, after one in r²SCAN+rVV10 (60 atoms): 1,545 s on 16 vCPUs (AMD EPYC).", "a molecule's r²SCAN+rVV10 relaxation in VASP, and its single points in the other functionals, 2 runs (3 to 4 atoms): 344 to 457 s each on 16 vCPUs (AMD EPYC, Intel Xeon)."]}